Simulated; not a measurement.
{"series": "The ions of IrF2Clₙ, in the gas", "what_changes": "the number of Cl ligands, n", "about": "These values are gathered from the members' own records, and the series may have further members that aren't given here. A pair of members is compared in the methods that have both. The methods disagree on it if two put it in opposite orders, each by more than any stated margin, and it's otherwise too close to tell if one is within that margin. Signs are counted likewise. A percentage is null where the mean size is within the margin. Agreement between methods doesn't show that they're right.", "quantities": [{"quantity": "the vertical ionisation energy, in eV", "methods_and_checks": ["Single points in PySCF, in a triple-zeta basis with diffuse functions (quadruple zeta for CCSD(T)), on ωB97X-D3(BJ) structures, with a shared spin–orbit shift and, unless the value is vertical, zero-point energy. A member may never have been made. The check that follows covers only the members that are marked as within it. On 24 measured vertical ionisation energies of transition metals' compounds (d⁰ and d¹⁰ halides and oxides, metallocenes and two carbonyls), ωB97M-V is off by a mean of 0.22 eV (2.3%), which passes the limit of 5% that was set beforehand, as do its trends."], "members": [{"member": "IrF2", "ωB97M-V": 10.76, "PBE0-D3(BJ)": 10.53, "r²SCAN-D4": 10.16, "B2GP-PLYP-D3(BJ)": 10.62, "CCSD(T)": 10.57}, {"member": "IrF2Cl", "ωB97M-V": 10.62, "PBE0-D3(BJ)": 10.42, "r²SCAN-D4": 10.14, "B2GP-PLYP-D3(BJ)": 10.41, "CCSD(T)": 10.52}, {"member": "IrF2Cl2", "note": "In ωB97M-V, IrF2Cl2⁺ at the neutral's structure is a mixture of spins (⟨S²⟩ is 2.58, against 2.00 for a pure triplet), and no energy is corrected for that. In r²SCAN-D4, IrF2Cl2⁺ at the neutral's structure slid away from the electronic state that it started in.", "ωB97M-V": 11.43, "PBE0-D3(BJ)": 11.25, "r²SCAN-D4": 10.76, "B2GP-PLYP-D3(BJ)": 11.55, "CCSD(T)": 11.36}], "agreement": {"margin": 0.05, "all methods": {"on_each_member's_sign": {"agree": 3, "disagree": 0}, "on_each_pair's_order": {"agree": 2, "disagree": 0, "too_close_to_tell": 1}}, "PBE0-D3(BJ) against ωB97M-V": {"on_each_member's_sign": {"agree": 3, "disagree": 0}, "on_each_pair's_order": {"agree": 3, "disagree": 0}, "mean_difference": -0.203, "mean_absolute_difference_as_percent_of_the_mean_size": 1.9, "mean_absolute_difference_in_changes_between_members_as_percent_of_their_mean_size": 6.2}, "r²SCAN-D4 against ωB97M-V": {"on_each_member's_sign": {"agree": 3, "disagree": 0}, "on_each_pair's_order": {"agree": 2, "disagree": 0, "too_close_to_tell": 1}, "mean_difference": -0.583, "mean_absolute_difference_as_percent_of_the_mean_size": 5.3, "mean_absolute_difference_in_changes_between_members_as_percent_of_their_mean_size": 23.5}, "B2GP-PLYP-D3(BJ) against ωB97M-V": {"on_each_member's_sign": {"agree": 3, "disagree": 0}, "on_each_pair's_order": {"agree": 3, "disagree": 0}, "mean_difference": -0.0767, "mean_absolute_difference_as_percent_of_the_mean_size": 1.4, "mean_absolute_difference_in_changes_between_members_as_percent_of_their_mean_size": 40.7}, "CCSD(T) against ωB97M-V": {"on_each_member's_sign": {"agree": 3, "disagree": 0}, "on_each_pair's_order": {"agree": 2, "disagree": 0, "too_close_to_tell": 1}, "mean_difference": -0.12, "mean_absolute_difference_as_percent_of_the_mean_size": 1.1, "mean_absolute_difference_in_changes_between_members_as_percent_of_their_mean_size": 14.8}}}, {"quantity": "the adiabatic ionisation energy, in eV", "methods_and_checks": ["Single points in PySCF, in a triple-zeta basis with diffuse functions (quadruple zeta for CCSD(T)), on ωB97X-D3(BJ) structures, with a shared spin–orbit shift and, unless the value is vertical, zero-point energy. A member may never have been made. Each ion has the lowest form that any start reached. Other isomers weren't searched for, and may lie lower. The check that follows covers only the members that are marked as within it. On 23 measured adiabatic ionisation energies of transition metals' compounds (small oxides, carbonyls, Cp compounds and three monofluorides), ωB97M-V is off by a mean of 0.22 eV (2.9%), which passes the limit of 5% that was set beforehand, as do its trends."], "members": [{"member": "IrF2", "ωB97M-V": 10.7, "PBE0-D3(BJ)": 10.46, "r²SCAN-D4": 10.11, "B2GP-PLYP-D3(BJ)": 10.56, "CCSD(T)": 10.53}, {"member": "IrF2Cl", "note": "The doublet of IrF2Cl⁺ lies too close to its quartet to be sure of its spin.", "ωB97M-V": 10.5, "PBE0-D3(BJ)": 10.3, "r²SCAN-D4": 10.06, "B2GP-PLYP-D3(BJ)": 10.32, "CCSD(T)": 10.45}, {"member": "IrF2Cl2", "note": "The methods disagree on the spin of IrF2Cl2⁺: the triplet is lower in PBE0-D3(BJ) and r²SCAN-D4, by up to 0.06 eV. The relaxed IrF2Cl2⁺ is taken as the singlet in every method.", "ωB97M-V": 10.71, "PBE0-D3(BJ)": 10.65, "r²SCAN-D4": 10.59, "B2GP-PLYP-D3(BJ)": 10.52, "CCSD(T)": 10.68}], "agreement": {"margin": 0.05, "all methods": {"on_each_member's_sign": {"agree": 3, "disagree": 0}, "on_each_pair's_order": {"agree": 1, "disagree": 0, "too_close_to_tell": 2}}, "PBE0-D3(BJ) against ωB97M-V": {"on_each_member's_sign": {"agree": 3, "disagree": 0}, "on_each_pair's_order": {"agree": 2, "disagree": 0, "too_close_to_tell": 1}, "mean_difference": -0.167, "mean_absolute_difference_as_percent_of_the_mean_size": 1.6, "mean_absolute_difference_in_changes_between_members_as_percent_of_their_mean_size": 85.7}, "r²SCAN-D4 against ωB97M-V": {"on_each_member's_sign": {"agree": 3, "disagree": 0}, "on_each_pair's_order": {"agree": 1, "disagree": 0, "too_close_to_tell": 2}, "mean_difference": -0.383, "mean_absolute_difference_as_percent_of_the_mean_size": 3.6, "mean_absolute_difference_in_changes_between_members_as_percent_of_their_mean_size": 223.8}, "B2GP-PLYP-D3(BJ) against ωB97M-V": {"on_each_member's_sign": {"agree": 3, "disagree": 0}, "on_each_pair's_order": {"agree": 2, "disagree": 0, "too_close_to_tell": 1}, "mean_difference": -0.17, "mean_absolute_difference_as_percent_of_the_mean_size": 1.6, "mean_absolute_difference_in_changes_between_members_as_percent_of_their_mean_size": 23.8}, "CCSD(T) against ωB97M-V": {"on_each_member's_sign": {"agree": 3, "disagree": 0}, "on_each_pair's_order": {"agree": 2, "disagree": 0, "too_close_to_tell": 1}, "mean_difference": -0.0833, "mean_absolute_difference_as_percent_of_the_mean_size": 0.8, "mean_absolute_difference_in_changes_between_members_as_percent_of_their_mean_size": 66.7}}}, {"quantity": "the adiabatic electron affinity, in eV", "methods_and_checks": ["Single points in PySCF, in a triple-zeta basis with diffuse functions (quadruple zeta for CCSD(T)), on ωB97X-D3(BJ) structures, with a shared spin–orbit shift and, unless the value is vertical, zero-point energy. A member may never have been made. Each ion has the lowest form that any start reached. Other isomers weren't searched for, and may lie lower. The check that follows covers only the members that are marked as within it. On 36 measured adiabatic electron affinities of transition metals' compounds (mostly oxides and carbonyls, with only two halides), ωB97M-V is off by a mean of 0.20 eV (9.8%), which passes the limit of 12% that was set beforehand, as do its trends."], "members": [{"member": "IrF2", "note": "In r²SCAN-D4 the adiabatic affinity is above the vertical detachment energy, by up to 0.21 eV in electronic energy, which a method's own lowest structures and states couldn't give. These are single points on ωB97X-D3(BJ)'s, so at least one of the two values is poor there.", "ωB97M-V": 2.5, "PBE0-D3(BJ)": 2.55, "r²SCAN-D4": 2.8, "B2GP-PLYP-D3(BJ)": 2.72, "CCSD(T)": 2.78}, {"member": "IrF2Cl", "note": "The methods disagree on the spin of IrF2Cl⁻: the quartet is lower in r²SCAN-D4, by up to 0.10 eV. The relaxed IrF2Cl⁻ is taken as the doublet in every method.", "ωB97M-V": 3.2, "PBE0-D3(BJ)": 2.98, "r²SCAN-D4": 2.83, "B2GP-PLYP-D3(BJ)": 3.11, "CCSD(T)": 3.16}, {"member": "IrF2Cl2", "ωB97M-V": 4.64, "PBE0-D3(BJ)": 4.32, "r²SCAN-D4": 4.04, "B2GP-PLYP-D3(BJ)": 4.45, "CCSD(T)": 4.58}], "agreement": {"margin": 0.05, "all methods": {"on_each_member's_sign": {"agree": 3, "disagree": 0}, "on_each_pair's_order": {"agree": 2, "disagree": 0, "too_close_to_tell": 1}}, "PBE0-D3(BJ) against ωB97M-V": {"on_each_member's_sign": {"agree": 3, "disagree": 0}, "on_each_pair's_order": {"agree": 3, "disagree": 0}, "mean_difference": -0.163, "mean_absolute_difference_as_percent_of_the_mean_size": 5.7, "mean_absolute_difference_in_changes_between_members_as_percent_of_their_mean_size": 17.3}, "r²SCAN-D4 against ωB97M-V": {"on_each_member's_sign": {"agree": 3, "disagree": 0}, "on_each_pair's_order": {"agree": 2, "disagree": 0, "too_close_to_tell": 1}, "mean_difference": -0.223, "mean_absolute_difference_as_percent_of_the_mean_size": 12.3, "mean_absolute_difference_in_changes_between_members_as_percent_of_their_mean_size": 42.1}, "B2GP-PLYP-D3(BJ) against ωB97M-V": {"on_each_member's_sign": {"agree": 3, "disagree": 0}, "on_each_pair's_order": {"agree": 3, "disagree": 0}, "mean_difference": -0.02, "mean_absolute_difference_as_percent_of_the_mean_size": 4.8, "mean_absolute_difference_in_changes_between_members_as_percent_of_their_mean_size": 19.2}, "CCSD(T) against ωB97M-V": {"on_each_member's_sign": {"agree": 3, "disagree": 0}, "on_each_pair's_order": {"agree": 3, "disagree": 0}, "mean_difference": 0.06, "mean_absolute_difference_as_percent_of_the_mean_size": 3.7, "mean_absolute_difference_in_changes_between_members_as_percent_of_their_mean_size": 15.9}}}, {"quantity": "the peak of the total cross section for ionisation by electrons, in Å²", "methods_and_checks": ["The binary-encounter-Bethe (BEB) model, on PySCF's Hartree–Fock orbitals with its threshold moved to DFT's ionisation energy, or on G₀W₀'s levels from ωB97X-D3(BJ). Both have core potentials beyond Ne. On 1 measured peak cross section of a transition metal's compound, BEB on Hartree–Fock's levels is off by 0.30 Å² (2.0%), but that is too few to judge."], "members": [{"member": "IrF2", "BEB on Hartree–Fock's levels": 6.85, "BEB on G₀W₀'s levels": 8.43}, {"member": "IrF2Cl", "BEB on Hartree–Fock's levels": 9.16, "BEB on G₀W₀'s levels": 11.3}, {"member": "IrF2Cl2", "BEB on Hartree–Fock's levels": 11.4, "BEB on G₀W₀'s levels": 14.0}], "agreement": {"BEB on G₀W₀'s levels against BEB on Hartree–Fock's levels": {"on_each_member's_sign": {"agree": 3, "disagree": 0}, "on_each_pair's_order": {"agree": 3, "disagree": 0}, "mean_difference": 2.11, "mean_absolute_difference_as_percent_of_the_mean_size": 23.1, "mean_absolute_difference_in_changes_between_members_as_percent_of_their_mean_size": 22.4}}}, {"quantity": "the mean static electronic polarisability, in Å³", "methods_and_checks": ["ωB97M-V without its VV10 term, in PySCF, with all electrons in x2c-TZVPPall and diffuse functions. The polarisability is the electronic part alone, from the dipole in small static fields. The check that follows covers only the members that are marked as within it. On 16 measured polarisabilities (of hydrides, halides, three metallocenes and OsO4), ωB97M-V is off by a mean of 0.31 Å³ (3.6%), which passes the limit of 6% that was set beforehand, as do its trends."], "members": [{"member": "IrF2", "ωB97M-V": 4.98}, {"member": "IrF2Cl", "ωB97M-V": 7.75}, {"member": "IrF2Cl2", "ωB97M-V": 11.8}]}]}